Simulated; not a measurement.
{"formula": "Mg2IrGe2", "space_group": "C2/m", "property": "orbital make-up of the electronic states", "method": {"name": "r²SCAN, with Löwdin's projections of the states", "program": "our DFT code", "known_error": "In our tests on 61 crystals, our DFT code and VASP agreed within 0.05 eV on a centre and 1 point on a share nine times in ten, but another choice of orbitals often changes a share by 10 to 60% of itself, and typically moves a centre by 0.1 eV, or by 0.3 for an early metal's d and 0.7 for a metal's p."}, "notes": ["Our DFT code projects the states on free atoms' orbitals, made orthogonal by Löwdin's method, and our own script averages over energy, so counts and shares are approximate.", "A shell's centre is the mean energy of the middle 80% of its filled states, over all its element's atoms, and its marks are the means around their 10% and 90% points. Its count includes its share of the bonds, so a formally empty shell has one too.", "Energies are from the Fermi level, and states are counted down to −12 eV, or −17 for Ge 4s and Ge 4p. A shell may have gaps between its marks, so its centre is a mean and needn't be a level. Weight in a distant band can pull a mark far out, and the centre too.", "Densities of states are of both spins, and are converged to about 5%, except beside narrow peaks and in dips. Those at the Fermi level are averaged over about 0.1 eV, so beside a steep edge they take in its tail.", "The rest of the states lies in shells that aren't named, such as most elements' outer s, or in no orbital, as between the atoms. Most metals' empty p shells aren't projected on, so their neighbours' counts and shares take in part of that weight.", "These states are calculated without spin–orbit coupling, which would split Ir 5d."], "structure": {"cell": {"a": 9.658, "b": 4.069, "c": 10.046, "beta": 114.8}, "sites": [["Mg", "4i", 0.0014, 0, 0.1782], ["Mg", "4i", 0.1925, 0, 0.6203], ["Ir", "4i", 0.2831, 0, 0.1681], ["Ge", "4i", 0.3524, 0, 0.9496], ["Ge", "4i", 0.4733, 0, 0.6115]], "relaxed_in": "r²SCAN", "starting_structure": "a calculated one from the Alexandria database"}, "values": {"filled_shells": {"Ir 5d": {"electrons_per_atom": 8.4, "centre_eV": -3.04, "lower_mark_eV": -5.2, "upper_mark_eV": -1.3}, "Ge 4s": {"electrons_per_atom": 1.6, "centre_eV": -9.02, "lower_mark_eV": -11.2, "upper_mark_eV": -3.3}, "Ge 4p": {"electrons_per_atom": 3.3, "centre_eV": -3.56, "lower_mark_eV": -6.9, "upper_mark_eV": -0.8}}, "states_at_the_fermi_level_per_eV_per_atom": 0.28, "mean_states_per_eV_per_atom_in_ranges_from_the_fermi_level": {"−1.5 to 0 eV": 0.41, "−0.3 to 0 eV": 0.29, "0 to 0.3 eV": 0.27, "0 to 1.5 eV": 0.27}, "shares_at_the_fermi_level_percent": {"Ge 4p": 50, "Ir 5d": 24, "Ge 4s": 4, "the rest": 21}, "states_at_the_fermi_level_per_eV_per_atom_of_its_element": {"Ir 5d": 0.34, "Ge 4s": 0.031, "Ge 4p": 0.36}}, "ground_state": {"method": "r²SCAN", "program": "our DFT code", "energy_above_hull_meV_per_atom": 27, "magnetic_order": "none"}, "notes_on_the_results": {"notes": ["Within 1.5 eV of the Fermi level the density of states, per eV and atom and averaged over about 0.1 eV, is highest (0.53) at −1.05 eV. Within 1.5 eV of the Fermi level it is lowest (0.24) at the upper end of that range."]}, "run_times": {"this_property": ["Our DFT code, r²SCAN single point with density of states (10 atoms, 10×10×10 k-mesh, 18×18×18 k-mesh for the density of states): 92 s on 16 vCPUs (AMD EPYC)."]}}